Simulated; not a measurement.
{"formula": "La2N2S", "space_group": "C2/c", "property": "Seebeck coefficient against doping and temperature", "of": {"carriers": "electrons"}, "method": {"name": "Boltzmann equation at a constant relaxation time, on r²SCAN's bands with spin–orbit coupling", "program": "The DFT code and BoltzTraP2 26.3.1", "known_error": "In our tests on 18 doped crystals with gaps under 1 eV in r²SCAN, it missed 76 measured coefficients by 24 μV/K in the median, and nine in ten by under 100."}, "notes": ["BoltzTraP2 interpolated the bands from 632 k-points that symmetry leaves distinct, and misses further points near the edges by about 3 meV.", "Each mass is that of one parabolic band with as many electrons and the same conductivity or Seebeck coefficient. Those are of the electrons alone, and count the undoped crystal's own among them.", "The values without an axis are for grains of all orientations side by side. In so low a symmetry the axes are the conductivity's principal ones, which are found anew at each doping and temperature.", "While one sign of carrier conducts, the coefficient depends on how the relaxation time changes with energy, and not on its length. The second set of values has scattering in proportion to the density of states, which in doped crystals missed measurements by more, nearly always falling short, and sometimes had the wrong sign.", "The highest power factor is sought among the dopings of 10¹⁷ to 10²¹ per cm³ that give the coefficient the carriers' own sign, and leave the Fermi level within 0.5 eV of the gap.", "Doping only moves the Fermi level in the static crystal's bands, which is crude at 10²¹ per cm³. Phonon drag and polarons are left out, and whether the crystal can be so doped or so heated isn't calculated."], "caution": "Some of these results are doubtful; see the notes after them.", "structure": {"cell": {"a": 13.891, "b": 4.204, "c": 6.689, "beta": 101.44}, "sites": [["La", "8f", 0.1432, 0.2147, 0.146], ["N", "8f", 0.221, 0.366, 0.5303], ["S", "4e", 0, 0.7248, 0.25]], "relaxed_in": "r²SCAN", "starting_structure": "a calculated one from the Alexandria database"}, "values": {"net_doping_per_cm3": [1e+18, 1e+19, 1e+20, 1e+21], "seebeck_coefficient_microvolt_per_K": {"300 K": [-490, -308, -188, -89], "600 K": [-677, -488, -302, -139], "900 K": [-105, -487, -356, -171]}, "seebeck_coefficient_with_scattering_by_density_of_states_microvolt_per_K": {"300 K": [-353, -166, -32, -32], "600 K": [-509, -315, -138, -50], "900 K": [-189, -377, -221, -82]}, "seebeck_coefficient_by_axis_microvolt_per_K": {"best conducting": {"300 K": [-486, -305, -194, -92], "600 K": [-686, -491, -306, -139], "900 K": [232, -532, -356, -169]}, "second": {"300 K": [-489, -308, -181, -94], "600 K": [-671, -494, -309, -149], "900 K": [-451, -399, -363, -180]}, "third": {"300 K": [-497, -314, -188, -79], "600 K": [-672, -476, -290, -129], "900 K": [-534, -529, -347, -164]}}, "conductivity_over_relaxation_time_1e18_per_ohm_m_s": {"300 K": [0.051, 0.5, 4.5, 33], "600 K": [0.037, 0.36, 3.5, 29], "900 K": [0.13, 0.31, 2.8, 24]}, "conductivity_over_relaxation_time_by_axis_1e18_per_ohm_m_s": {"best conducting": {"300 K": [0.064, 0.63, 5.5, 44], "600 K": [0.047, 0.46, 4.5, 38], "900 K": [0.21, 0.39, 3.6, 32]}, "second": {"300 K": [0.045, 0.44, 4.0, 29], "600 K": [0.033, 0.32, 3.1, 26], "900 K": [0.12, 0.31, 2.6, 23]}, "third": {"300 K": [0.044, 0.43, 3.9, 26], "600 K": [0.031, 0.3, 2.9, 22], "900 K": [0.068, 0.24, 2.2, 18]}}, "undoped_seebeck_coefficient_microvolt_per_K": {"600 K": -29, "900 K": 30}, "undoped_seebeck_coefficient_with_scattering_by_density_of_states_microvolt_per_K": {"600 K": -395, "900 K": -88}, "undoped_seebeck_coefficient_by_axis_microvolt_per_K": {"best conducting": {"600 K": 418, "900 K": 343}, "second": {"600 K": -501, "900 K": -372}, "third": {"600 K": -697, "900 K": -499}}, "undoped_conductivity_over_relaxation_time_1e18_per_ohm_m_s": {"600 K": 0.0045, "900 K": 0.13}, "undoped_conductivity_over_relaxation_time_by_axis_1e18_per_ohm_m_s": {"best conducting": {"600 K": 0.0074, "900 K": 0.23}, "second": {"600 K": 0.0039, "900 K": 0.1}, "third": {"600 K": 0.0022, "900 K": 0.057}}, "undoped_carriers_of_each_sign_per_cm3": {"600 K": 6.4e+16, "900 K": 2.2e+18}, "fermi_level_above_the_conduction_band_bottom_eV": {"300 K": [-0.06, 0.0, 0.08, 0.19], "600 K": [-0.23, -0.11, 0.01, 0.16], "900 K": [-0.36, -0.26, -0.08, 0.13]}, "conductivity_mass_in_electron_masses": {"300 K": [0.55, 0.56, 0.63, 0.85], "600 K": [0.77, 0.78, 0.81, 0.98], "900 K": [0.99, 0.99, 1.0, 1.2]}, "seebeck_mass_in_electron_masses": {"300 K": [0.97, 1.1, 1.9, 3.1], "600 K": [2.2, 2.2, 2.4, 2.7], "900 K": [2.4, 2.4, 2.5, 2.5]}, "highest_power_factor_over_relaxation_time_1e10_W_per_m_K2_s": {"300 K": 28, "600 K": 57, "900 K": 71}, "doping_at_that_power_factor_per_cm3": {"300 K": 7e+20, "600 K": 8e+20, "900 K": 9e+20}, "seebeck_coefficient_at_that_power_factor_microvolt_per_K": {"300 K": -110, "600 K": -158, "900 K": -177}, "gap_of_these_bands_eV": 0.81}, "ground_state": {"method": "r²SCAN", "program": "dft", "energy_above_hull_meV_per_atom": 0, "magnetic_order": "none"}, "notes_on_the_results": {"notes": ["The undoped crystal's own electrons and holes change the coefficient by 10 μV/K or more up to 10¹⁹ per cm³ at 900 K, and the second set's often at heavier doping and lower temperature too. Those values hang on the gap, and on giving electrons and holes the same relaxation time. r²SCAN usually makes a gap too narrow. HSE06 gives these bands a gap of 1.26 eV.", "The bands have a gap of 0.81 eV, against a gap of 0.81 eV without spin–orbit coupling. r²SCAN puts empty f bands too low and filled ones too high, so these results would be unreliable if the narrow f bands of La lay near a band edge, which this calculation doesn't tell.", "Within 0.3 eV of their bottom, the conduction bands have minima at the zone-boundary point k = (1, 0, 0) (one valley), at Γ (one valley, 0.07 eV higher), at the zone-boundary point k = (0.5, 0.5, −0.5) (2 valleys, 0.09 eV higher), at the zone-boundary point k = (0.5, 0.5, 0) (one valley, 0.14 eV higher) and further off at other points. Here k is in the reciprocal axes of the conventional cell. Valleys with a barrier of under 15 meV between them count as one.", "The undoped values hang on the gap, and the coefficient above all on the assumption that electrons and holes have the same relaxation time. At 900 K the two sets disagree even in its sign, so the bands alone don't settle it. At 600 K they hold only for a perfect crystal, since a real one's defects can outnumber so few carriers. At 300 K the gap is too wide for the sums to give them.", "The remaining notes are on the crystal's structure and ground state.", "At its size, the gap in r²SCAN is typically 20 to 40% too narrow, by our tests, and can be under half the real one."]}, "run_times": {"this_property": ["r²SCAN+SOC single point with band energies, 4 runs (10 atoms, 120 k-points): from 25 s (bands at 64 k-points) to 48 s (bands at 262 k-points) on 16 vCPUs (AMD EPYC), summing to 2.5 min.", "BoltzTraP2, band interpolation and Boltzmann transport (10 atoms, 7 bands, 632 irreducible k-points): 28 s on 4 vCPUs (AMD EPYC).", "BoltzTraP2, band interpolation and search for valleys (10 atoms, 7 bands, 632 irreducible k-points): 24 s on 4 vCPUs (AMD EPYC).", "Together these used 43 vCPU-minutes."]}}